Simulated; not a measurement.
{"formula": "TaAl14", "space_group": "P4_2/mnm", "property": "orbital make-up of the electronic states", "method": {"name": "r²SCAN, with Löwdin's projections of the states", "program": "our DFT code", "known_error": "In our tests on 61 crystals, our DFT code and VASP agreed within 0.05 eV on a centre and 1 point on a share nine times in ten, but another choice of orbitals often changes a share by 10 to 60% of itself, and typically moves a centre by 0.1 eV, or by 0.3 for an early metal's d and 0.7 for a metal's p."}, "notes": ["Our DFT code projects the states on free atoms' orbitals, made orthogonal by Löwdin's method, and our own script averages over energy, so counts and shares are approximate.", "A shell's centre is the mean energy of the middle 80% of its filled states, over all its element's atoms, and its marks are the means around their 10% and 90% points. Its count includes its share of the bonds, so a formally empty shell has one too.", "Energies are from the Fermi level, and states are counted down to −17 eV. A shell may have gaps between its marks, so its centre is a mean and needn't be a level. Weight in a distant band can pull a mark far out, and the centre too.", "Densities of states are of both spins, and are converged to about 5%, except beside narrow peaks and in dips. Those at the Fermi level are averaged over about 0.1 eV, so beside a steep edge they take in its tail.", "The rest of the states lies in shells that aren't named, such as most elements' outer s, or in no orbital, as between the atoms. Most metals' empty p shells aren't projected on, so their neighbours' counts and shares take in part of that weight.", "These states are calculated without spin–orbit coupling, which would split Ta 5d."], "values": {"filled_shells": {"Ta 5d": {"electrons_per_atom": 4.6, "centre_eV": -2.4, "lower_mark_eV": -5.6, "upper_mark_eV": -0.7}, "Al 3p": {"electrons_per_atom": 2.0, "centre_eV": -4.38, "lower_mark_eV": -8.8, "upper_mark_eV": -0.9}}, "states_at_the_fermi_level_per_eV_per_atom": 0.36, "mean_states_per_eV_per_atom_in_ranges_from_the_fermi_level": {"−1.5 to 0 eV": 0.37, "−0.3 to 0 eV": 0.34, "0 to 0.3 eV": 0.41, "0 to 1.5 eV": 0.4}, "shares_at_the_fermi_level_percent": {"Al 3p": 60, "Ta 5d": 12, "the rest": 28}, "states_at_the_fermi_level_per_eV_per_atom_of_its_element": {"Ta 5d": 0.68, "Al 3p": 0.23}}, "structure": {"cell": {"a": 9.685, "c": 5.224}, "sites": [["Ta", "2a", 0, 0, 0], ["Al", "4f", 0.4034, 0.4034, 0], ["Al", "8i", 0.0746, 0.7309, 0], ["Al", "8i", 0.1298, 0.4563, 0], ["Al", "8j", 0.1756, 0.1756, 0.2503]], "relaxed_in": "r²SCAN", "starting_structure": "a calculated one from the Open Quantum Materials Database"}, "ground_state": {"method": "r²SCAN", "program": "our DFT code", "energy_above_hull_meV_per_atom": 106, "magnetic_order": "none"}, "notes_on_the_results": {"notes": ["Within 1.5 eV of the Fermi level the density of states, per eV and atom and averaged over about 0.1 eV, is highest (0.46) at +0.30 eV. Within 1.5 eV of the Fermi level it is lowest (0.31) at −0.50 eV."]}, "run_times": {"this_property": ["Our DFT code, r²SCAN single point with density of states (30 atoms, 112 k-points, 637-point k-mesh for the density of states): 20 s on 16 vCPUs (AMD EPYC)."]}}